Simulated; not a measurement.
{"formula": "ZnO", "space_group": "P6_3mc", "property": "the elastic constants, and the bulk, shear and Young's moduli", "method": {"name": "small strains, starting from the crystal as relaxed in SCAN", "program": "VASP 6.6.1", "run_in": "SCAN", "as_run": ["VASP strained the relaxed crystal, in SCAN."], "in_general": "The cell is strained slightly along each independent direction, its atoms are relaxed, and the elastic constants are read from the stresses, in the ground state's own method and magnetic order. The moduli are Hill's means for a dense polycrystal at 0 K. They say how a perfect crystal gives at first, and nothing of when it yields or breaks. Our DFT code, VASP or ABINIT gives the forces and stresses, and our own scripts fit the constants to them. Outside our DFT code they also relax the atoms, and they correct VASP's stress for its cutoff."}, "notes": ["VASP strained the relaxed crystal, in SCAN."], "values": {"bulk_modulus_in_GPa": 155, "shear_modulus_in_GPa": 47, "Young's_modulus_in_GPa": 128}, "structure": {"cell": {"a": 3.23, "c": 5.206}, "sites": [["Zn", "2b", "1/3", "2/3", 0], ["O", "2b", "1/3", "2/3", 0.3793]], "relaxed_in": "SCAN", "starting_structure": "a measured one from the Crystallography Open Database"}, "notes_on_the_results": {"notes": ["Elastic constants in GPa (atoms relaxed under strains of about 1%, x along a and y in the plane of a and b): C₁₁ = 222, C₁₂ = 128, C₁₃ = 114, C₃₃ = 239, C₄₄ = 40.3.", "A polycrystal, by Hill's mean: bulk modulus 155 GPa, shear modulus 46.9 GPa, Young's modulus 128 GPa, Poisson's ratio 0.36."]}, "run_times": {"this_calculation": ["The learned potential PET-OMat, finite-difference Hessian to precondition DFT's relaxation, 4 runs (4 atoms): 11 s each on 4 vCPUs (AMD EPYC), summing to 44 s.", "VASP, SCAN relaxation in a fixed cell for the elastic constants, 2 runs (4 atoms, 486 k-points): 2.2 min (2 steps) and 3.1 min (3 steps) on 4 vCPUs (Intel Xeon).", "VASP, SCAN relaxation in a fixed cell for the elastic constants, 2 runs (4 atoms, 486 k-points, 4 steps): 3.2 to 3.6 min each on 16 vCPUs.", "Together these used 2.2 vCPU-hours."]}}